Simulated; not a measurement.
{"formula": "ScAg5Zn2", "space_group": "Amm2", "property": "Bader charges", "method": {"name": "r²SCAN, with Bader's analysis of the density", "program": "our DFT code", "known_error": "In our tests on over 100 crystals, our DFT code's and VASP's mean charges of an element differed by 0.01 e in the median, and by about 0.3 e at most, in perchlorates, where our DFT code's match a calculation with all the electrons."}, "notes": ["Sites are numbered by element in the order of the structure's list, and are given only where an element's atoms differ by 0.05 e or more.", "A Bader charge is not an oxidation state: in a salt it's usually smaller, and in an alloy it also counts how the atoms share the space.", "Our own script averages the atoms' charges, and gives any maximum of the density on a bond between two like atoms of a non-metal or metalloid to those atoms.", "Electrons between the atoms, as in an electride, count as an atom's unless the density has a maximum there."], "values": {"mean_charges_e": {"Sc": 1.55, "Ag": -0.32, "Zn": 0.03}, "charges_of_unlike_sites_e": {"Ag1": -0.01, "Ag2": -0.41, "Ag3": -0.39, "Zn1": 0.0, "Zn2": 0.06}, "mean_basin_volumes_Å3": {"Sc": 11.3, "Ag": 18.9, "Zn": 15.5}}, "structure": {"cell": {"a": 4.7, "b": 5.85, "c": 9.962}, "sites": [["Sc", "2a", 0, 0, 0], ["Ag", "2b", 0.5, 0, 0.3263], ["Ag", "4d", 0, 0.2422, 0.7489], ["Ag", "4e", 0.5, 0.2451, 0.5754], ["Zn", "2a", 0, 0, 0.4973], ["Zn", "2b", 0.5, 0, 0.8229]], "relaxed_in": "r²SCAN", "starting_structure": "a calculated one from the Open Quantum Materials Database"}, "ground_state": {"method": "r²SCAN", "program": "our DFT code", "energy_above_hull_meV_per_atom": 119, "magnetic_order": "none"}, "run_times": {"this_property": ["Our DFT code, r²SCAN single point with Bader charges (8 atoms, 720 k-points): 55 s on 16 vCPUs (Intel Xeon)."]}}